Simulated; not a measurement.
{"formula": "Ca3Ni7B2", "space_group": "R-3m", "property": "surface energy and work function", "of": {"face": "(0 0 0 1)", "terminations": ["Ni, with Ca at 0.46 Å beneath it as cut", "Ca, with 3 Ni at 1.70 Å beneath it as cut"]}, "method": {"name": "r²SCAN on a slab", "program": "dft", "known_error": "In our r²SCAN tests, work functions were 0.2 eV too low on average and up to 0.7 (37 faces of 16 crystals), and five elements' mean surface energies within 21% of measurement; compounds' are untested."}, "notes": ["The slab has no spin, so any moment that Ni would take up at the face is left out.", "The surface stress is rough: in our test on one face of a metal, it went from 0.8 to 1.9 N/m with the mesh and the thickness.", "The cut breaks 39.9 Ca–Ni (2.98 to 3.01 Å), 13.3 Ca–Ca (3.08 Å) and 13.3 Ni–Ni (2.59 Å) bonds per nm², for the two new faces together.", "The slab's two sides differ, so its energy and stress are their means, and any pair of numbers is in the order of the terminations.", "The slab is bare and stoichiometric. A learned potential (PET-OMat) chose its cut and starting positions, from which r²SCAN relaxed it, with its middle held. A reconstruction may have been missed, and no other thickness was tried."], "structure": {"cell": {"a": 5.101, "c": 21.094}, "sites": [["Ca", "3a", 0, 0, 0], ["Ca", "6c", 0, 0, 0.1451], ["Ni", "3b", 0, 0, 0.5], ["Ni", "18h", 0.1624, 0.8376, 0.3979], ["B", "6c", 0, 0, 0.3304]], "relaxed_in": "r²SCAN", "starting_structure": "a measured one from the Crystallography Open Database", "slab": {"atoms": 24, "thickness_A": 14.1, "surface_cell": {"a": 5.1, "b": 5.1, "gamma": 120.0}}}, "values": {"mean_surface_energy_J_per_m2": 1.35, "work_function_eV": [3.07, 1.86], "mean_tensile_surface_stress_averaged_over_directions_N_per_m": 1.9, "outer_atoms_move_out_from_slab_middle_A": [{"Ni": -0.32}, {"Ca": 0.01}]}, "ground_state": {"method": "r²SCAN", "program": "dft", "energy_above_hull_meV_per_atom": 0, "magnetic_order": "none"}, "notes_on_the_results": {"notes": ["Another cut of this face gives 1.33 J/m²."]}, "run_times": {"this_property": ["The learned potential PET-OMat, first guess at the structure, which DFT may not use (12 atoms): 11 s on 4 vCPUs (Intel Xeon).", "The learned potential PET-OMat, screening and relaxations of candidate slabs, 3 runs (at most 112 atoms): from 48 s (1 face) to 5.6 min (13 faces) on 16 vCPUs, summing to 7.2 min.", "r²SCAN relaxation in a fixed cell, 7 runs (cell with vacuum): from 23 s (24 atoms, 64 k-points, 4 steps) to 4.1 min (72 atoms, 20 k-points, 6 steps) on 16 vCPUs (AMD EPYC), summing to 14 min.", "r²SCAN single point, 13 runs: from 22 s (24 atoms, 121 k-points, cell with vacuum) to 4.7 min (72 atoms, 48 k-points, cell with vacuum) on 16 vCPUs, summing to 25 min.", "Together these used 12 vCPU-hours.", "These runs were for 7 cuts of its faces together."]}}